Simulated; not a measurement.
{"formula": "AgHg(SO4)2", "space_group": "C2/m", "property": "orbital make-up of the electronic states", "method": {"name": "r²SCAN, with Löwdin's projections of the states", "program": "our DFT code", "known_error": "In our tests on 61 crystals, our DFT code and VASP agreed within 0.05 eV on a centre and 1 point on a share nine times in ten, but another choice of orbitals often changes a share by 10 to 60% of itself, and typically moves a centre by 0.1 eV, or by 0.3 for an early metal's d and 0.7 for a metal's p."}, "notes": ["Our DFT code projects the states on free atoms' orbitals, made orthogonal by Löwdin's method, and our own script averages over energy, so counts and shares are approximate.", "A shell's centre is the mean energy of the middle 80% of its filled states, over all its element's atoms, and its marks are the means around their 10% and 90% points. Its count includes its share of the bonds, so a formally empty shell has one too.", "What a shell has below the lowest energy that is counted, as in the 2s bands of N, O and F, is left out, so its count can be short.", "Energies are from the valence-band top, and states are counted down to −12 eV, or −17 for Hg 5d. A shell may have gaps between its marks, so its centre is a mean and needn't be a level. Weight in a distant band can pull a mark far out, and the centre too.", "The shares of the highest filled and the lowest empty state are means over any states that are degenerate with them. Those within 0.3 eV can differ, since a flatter band nearby can outweigh that state.", "The rest of the states lies in shells that aren't named, such as most elements' outer s, or in no orbital, as between the atoms. Most metals' empty p shells aren't projected on, so their neighbours' counts and shares take in part of that weight.", "These states are calculated without spin–orbit coupling, which would split Hg 5d.", "The remaining notes are on the crystal's structure and ground state.", "r²SCAN can choose the wrong magnetic order, or give one to a crystal that really has none."], "caution": "The crystal's structure or ground state is in some doubt; see the notes after the results.", "values": {"filled_shells": {"Ag 4d": {"electrons_per_atom": 9.4, "centre_eV": -2.44, "lower_mark_eV": -4.7, "upper_mark_eV": -0.8}, "Hg 5d": {"electrons_per_atom": 9.9, "centre_eV": -4.97, "lower_mark_eV": -6.5, "upper_mark_eV": -2.8}, "S 3p": {"electrons_per_atom": 1.2, "centre_eV": -6.57, "lower_mark_eV": -7.6, "upper_mark_eV": -3.5}, "O 2p": {"electrons_per_atom": 4.9, "centre_eV": -3.54, "lower_mark_eV": -7.6, "upper_mark_eV": -0.9}}, "shares_within_0.3_eV_of_the_valence_band_top_percent": {"O 2p": 67, "Ag 4d": 26, "Hg 5d": 4, "the rest": 3}, "shares_within_0.3_eV_of_the_conduction_band_bottom_percent": {"O 2p": 49, "Ag 4d": 46, "Hg 5d": 1, "S 3p": 1, "the rest": 4}, "shares_of_the_highest_filled_state_percent": {"O 2p": 68, "Ag 4d": 23, "Hg 5d": 6, "the rest": 3}, "shares_of_the_lowest_empty_state_percent": {"Ag 4d": 48, "O 2p": 46, "S 3p": 1, "Hg 5d": 1, "the rest": 4}}, "structure": {"cell": {"a": 8.442, "b": 5.263, "c": 7.259, "beta": 95.98}, "sites": [["Ag", "2a", 0, 0, 0], ["Hg", "2c", 0, 0, 0.5], ["S", "4i", 0.3695, 0, 0.7572], ["O", "4i", 0.275, 0, 0.5752], ["O", "4i", 0.2815, 0, 0.9166], ["O", "8j", 0.0228, 0.2683, 0.237]], "relaxed_in": "r²SCAN", "starting_structure": "a calculated one, made by putting other elements into a structure from the Materials Project or the Crystallography Open Database and relaxing it with the learned potential PET-OMat"}, "ground_state": {"method": "r²SCAN", "program": "our DFT code", "energy_above_hull_meV_per_atom": 21, "magnetic_order": "antiferromagnetic"}, "notes_on_the_results": {"notes": ["The remaining notes are on the crystal's structure and ground state.", "Without a U, the gap in r²SCAN of a compound with moments on an open d shell can be several times too narrow."]}, "run_times": {"this_property": ["Our DFT code, r²SCAN single point with density of states (24 atoms, 96 k-points, 672-point k-mesh for the density of states, spin-polarised): 3.2 min on 16 vCPUs (Intel Xeon)."]}}